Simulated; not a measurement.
{"formula": "Sr2P3", "space_group": "P2_1/c", "property": "spin–orbit splittings at the band edges", "method": {"name": "r²SCAN with spin–orbit coupling", "program": "dft", "known_error": "In our tests on 11 semiconductors with no atom heavier than tellurium, r²SCAN's split-off energies were typically 5% under the measured ones (in Carrier and Wei, arXiv:cond-mat/0403409), while its gaps are usually too narrow, and its spin splittings have had only one test against measurement (Sakano et al., arXiv:1205.3005)."}, "notes": ["The bands, and so the gap, were made self-consistent with spin–orbit coupling, with no atom moved.", "The crystal has an inversion, which with time reversal keeps every level twofold, so no band's spins are split.", "Coordinates of k are in the reciprocal axes of the conventional cell.", "The remaining notes are on the crystal's structure and ground state.", "The gap in r²SCAN+rVV10 is typically 20 to 30% too narrow, by our tests."], "structure": {"cell": {"a": 6.061, "b": 11.687, "c": 13.851, "beta": 90.63}, "sites": [["Sr", "4e", 0.0472, 0.0217, 0.2599], ["Sr", "4e", 0.2469, 0.6243, 0.5155], ["Sr", "4e", 0.2526, 0.1255, 0.4908], ["Sr", "4e", 0.4516, 0.7284, 0.267], ["P", "4e", 0.0226, 0.238, 0.6631], ["P", "4e", 0.1108, 0.2026, 0.818], ["P", "4e", 0.2303, 0.1386, 0.0784], ["P", "4e", 0.2657, 0.6077, 0.0868], ["P", "4e", 0.3806, 0.0549, 0.8258], ["P", "4e", 0.4741, 0.0142, 0.6733]], "relaxed_in": "r²SCAN+rVV10", "starting_structure": "a guess, made by putting other elements into another crystal's structure, and relaxing or resizing it with learned potentials"}, "values": {"r²SCAN_gap_without_the_coupling_eV": 1.31, "r²SCAN_gap_with_the_coupling_eV": 1.3, "valence_top_at": "zone-boundary point k = (0.5, 0, 0)", "conduction_bottom_at": "near k = (0.17, 0, 0.38)", "valence_spin_splitting_meV": 0, "valence_spin_splitting_coefficient_α_eV_Å": 0, "conduction_spin_splitting_meV": 0, "conduction_spin_splitting_coefficient_α_eV_Å": 0}, "ground_state": {"method": "r²SCAN+rVV10", "program": "dft", "energy_above_hull_meV_per_atom": 28, "magnetic_order": "none"}, "notes_on_the_results": {"notes": ["Without the coupling, neither edge is a threefold level that lies clear of the other bands, so no split-off energy is given."]}, "run_times": {"this_property": ["r²SCAN single point, 2 runs (40 atoms): 10 s (12 k-points) and 17 s (40 k-points) on 16 vCPUs (AMD EPYC).", "r²SCAN single point with band energies, 3 runs (40 atoms, 12 k-points): from 15 s (bands at 20 k-points) to 33 s (bands at 46 k-points) on 16 vCPUs (AMD EPYC), summing to 71 s.", "r²SCAN+SOC single point with band energies (40 atoms, 12 k-points, with a search for the band edges over many further k-points): 47 s on 16 vCPUs (AMD EPYC).", "Together these used 39 vCPU-minutes."]}}